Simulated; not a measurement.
{"formula": "Rh4SnAs3", "space_group": "Imm2", "property": "relaxed structure and formation energy", "method": {"name": "r²SCAN", "program": "dft", "known_error": "On compounds other than oxides and halides in our tests, it missed measured formation enthalpies by 0.06 eV per atom and volumes by 1.6% on average. Its competing phases and elements may have used any of our builds. Put on one zero, their energies agreed within 0.13 meV per atom in nine of ten, but about one magnetic run in fifty ended in another state."}, "notes": ["A learned potential took the relaxation's first steps, and DFT finished it. No distortion of lower symmetry was looked for, except any that an order of spins or orbitals brings, so the crystal may be unstable against one.", "The values with spin–orbit coupling rest on a further run, with no atom moved. All the others leave it out.", "The hull is built from a list of measured and predicted phases of these elements, in the same method. Most of those were relaxed by a learned potential and then loosely by DFT, which in a few left the potential's cell as it was.", "In our tests the cohesive energies of 22 transition metals missed by 0.4 eV per atom on average, and a compound carries its elements' errors in proportion.", "The states at the Fermi level are averaged over about 0.1 eV.", "A label such as Rh1 counts that element's sites, in the structure's order.", "The formation energy is relative to fcc Rh, grey Sn and black As (not its usual form).", "r²SCAN puts grey tin, the reference for Sn, about 0.1 eV per atom too far below white tin, the metal (against the real difference in Mehl et al., arXiv:2010.07168). So a metal's formation energy can be about 0.1 eV too high for each Sn atom, as our fit to measured intermetallics also finds, with a wide scatter. That changes its energy above the hull only where elemental Sn is a competing phase."], "structure": {"cell": {"a": 3.606, "b": 11.833, "c": 6.176}, "sites": [["Rh", "4d", 0, 0.1273, 0], ["Rh", "4d", 0, 0.3587, 0.0998], ["Sn", "2a", 0, 0, 0.39], ["As", "2b", 0, 0.5, 0.3734], ["As", "4d", 0, 0.2817, 0.7237]], "relaxed_in": "r²SCAN", "before_relaxation": {"source": "a calculated one, made by putting other elements into a structure from the Materials Project or the Crystallography Open Database and relaxing it with the learned potential PET-OMat", "space_group": "Imm2", "cell": {"a": 3.703, "b": 11.494, "c": 6.382}, "sites": [["Rh", "4d", 0, 0.1273, 0], ["Rh", "4d", 0, 0.3664, 0.0829], ["Sn", "2a", 0, 0, 0.3783], ["As", "2b", 0, 0.5, 0.3752], ["As", "4d", 0, 0.2777, 0.7131]]}}, "values": {"formation_energy_eV_per_atom": -0.514, "energy_above_hull_meV_per_atom": 49, "cohesive_energy_eV_per_atom": 4.72, "band_gap_eV": 0.0, "states_at_fermi_level_per_eV_per_atom": 0.36, "unenhanced_sommerfeld_coefficient_mJ_per_K2_per_mol_of_atoms": 0.84, "density_g_per_cm3": 9.52, "volume_Å3_per_atom": 16.47, "magnetic_order": "none", "formation_energy_with_spin_orbit_eV_per_atom": -0.51, "band_gap_with_spin_orbit_eV": 0.0, "states_at_fermi_level_with_spin_orbit_per_eV_per_atom": 0.36, "dimensions_of_bonding": 3, "is_polar": true, "nearest_neighbours_Å": {"Rh–As": 2.38, "Rh–Sn": 2.78}, "neighbours": {"Rh1": "5 As (2 at 2.48, 1 at 2.50 and 2 at 2.51 Å), 4 Rh (1 at 2.81, 1 at 3.01 and 2 at 3.06 Å) and 1 Sn at 2.84 Å", "Rh2": "4 As (1 at 2.38, 1 at 2.49 and 2 at 2.57 Å), 2 Sn at 2.78 Å and 3 Rh (1 at 2.81 and 2 at 3.06 Å)", "Sn": "6 Rh (4 at 2.78 and 2 at 2.84 Å) and 4 As at 3.31 Å [2 more As at 3.49 Å]", "As1": "6 Rh (2 at 2.38 and 4 at 2.48 Å)", "As2": "6 Rh at 2.49 to 2.57 Å and 2 Sn at 3.31 Å"}, "shortest_distances_of_other_pairs_Å": {"Sn–Sn": 3.61}, "lowest_mixture_of_other_formulas": [{"formula": "Rh2SnAs", "space_group": "P2_1/c", "share_of_atoms": 0.5, "formation_energy_eV_per_atom": -0.579, "structure_is_from": "Alexandria"}, {"formula": "RhAs2", "space_group": "P2_1/c", "share_of_atoms": 0.25, "formation_energy_eV_per_atom": -0.568, "structure_is_from": "the Materials Project"}, {"formula": "Rh2As", "space_group": "Fm-3m", "share_of_atoms": 0.25, "formation_energy_eV_per_atom": -0.525, "structure_is_from": "the Materials Project"}], "energy_above_that_mixture_meV_per_atom": 49}, "notes_on_the_results": {"notes": ["Through its 5 As, Rh1 shares a face with 1 Rh, edges with 5 Rh and 1 Sn, and corners with 12 Rh (Rh–As–Rh 111 to 143°) and 4 Sn. Through its 4 As, Rh2 shares a face with 1 Rh, edges with 2 Rh and 1 Sn, and corners with 13 Rh (Rh–As–Rh 89 to 131°) and 4 Sn. Through its 4 As, Sn shares edges with 4 Rh and 2 Sn, and corners with 16 Rh.", "Another structure of this formula, one from OQMD in space group Pm, lies 17 meV per atom below the crystal. That structure has a formation energy of −0.531 eV per atom and 16.3 Å³ per atom, and is listed with 8 atoms in its primitive cell. On its own mesh of k-points, that structure's gap is zero in r²SCAN.", "No lower state came from starting with parallel spins."]}, "run_times": {"relaxation_and_ground_state": ["r²SCAN single point, 5 runs (8 atoms): from 10 s (72 k-points, spin-polarised) to 32 s (648 k-points) on 4 vCPUs, summing to 1.7 min.", "r²SCAN relaxation (8 atoms, 300 k-points, 10 steps): 19 s on 16 vCPUs (AMD EPYC).", "r²SCAN single point with band energies (8 atoms, 432 k-points, bands at 249 k-points): 17 s on 16 vCPUs (Intel Xeon).", "r²SCAN single point with density of states (8 atoms, 135 k-points, 1,080-point k-mesh for the density of states): 28 s on 4 vCPUs (Intel Xeon).", "r²SCAN+SOC single point with density of states (8 atoms, 135 k-points, 1,080-point k-mesh for the density of states): 18 s on 16 vCPUs (AMD EPYC).", "Together these used 23 vCPU-minutes."]}}